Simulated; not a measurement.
{"formula": "WMo2O8", "space_group": "C2/m", "property": "band gap", "method": {"name": "HSE06, without phonons or spin–orbit coupling", "program": "dft", "known_error": "In our one test on a magnet of a 4d or 5d metal HSE06's gap was about 2 eV wider than the measured one, and in 44 magnetic insulators of 3d metals it missed by 0.7 eV on average."}, "notes": ["Whether the gap is direct is judged in the zone of the magnetic cell, which is twice as large as the crystal's primitive cell and folds its bands.", "Spin–orbit coupling, which is left out, may change this gap.", "An atomic sphere holds only a third to three quarters of a 4d or 5d ion's spin.", "The remaining notes are on the crystal's structure and ground state.", "The magnetic orders were compared without spin–orbit coupling, which is strong on W, and can change which is lowest.", "r²SCAN+U+rVV10 can choose the wrong magnetic order, or give one to a crystal that really has none.", "A U can give moments to a compound with one d electron that really has none, as it does the metal SrVO₃, and VO₂, whose ions really pair."], "caution": "Some of these results are doubtful; see the notes after them.", "values": {"band_gap_eV": 0.48, "gap_type": "indirect", "least_direct_gap_eV": 0.55, "band_gap_with_spin_orbit_eV": null, "sizes_of_the_largest_moments_within_atomic_spheres_μB": {"W": 0.53}}, "structure": {"cell": {"a": 9.249, "b": 5.901, "c": 5.608, "beta": 95.23}, "sites": [["W", "2a", 0, 0, 0], ["Mo", "4i", 0.3573, 0, 0.3113], ["O", "4i", 0.1616, 0, 0.2573], ["O", "4i", 0.3884, 0, 0.6218], ["O", "8j", 0.1011, 0.2365, 0.8312]], "relaxed_in": "r²SCAN+U+rVV10 (U = 3 eV on W and 2.7 eV on Mo)", "starting_structure": "a calculated one from the Open Quantum Materials Database"}, "ground_state": {"method": "r²SCAN+U+rVV10", "program": "dft", "energy_above_hull_meV_per_atom": 144, "band_gap_eV": 0.81, "band_gap_with_spin_orbit_eV": 0.79, "magnetic_order": "antiferromagnetic"}, "notes_on_the_results": {"notes": ["HSE06's state is the lower of two that were found with the d or f orbitals filled differently, by 10 meV per atom.", "HSE06 can hold up moments and open a false gap in a compound of a 4d or 5d metal that is really a metal, as many ruthenates and molybdates are.", "HSE06 with spin–orbit coupling isn't set up here for magnets. The change that the coupling makes in r²SCAN+U+rVV10 would leave a gap of 0.47 eV, but what it does to this partly filled shell there needn't hold in HSE06.", "The remaining notes are on the crystal's structure and ground state.", "The crystal's relaxation began in space group P-3m1 with 11 atoms in the primitive cell, and didn't keep that symmetry.", "Two compounds that might be among its lowest competing phases, Mo₄O₁₁ (from the Materials Project, space group Pna2_1, with 60 atoms in its primitive cell) and W₂₅O₇₃ (from the Materials Project, space group P2/c, with 196 atoms in its primitive cell), went uncalculated, so the energy above the hull may be too low.", "Against the structure on which the magnetic orders were first compared, the lowest one's relaxation strains the crystal by up to 4.3% and shifts atoms by up to 0.08 Å.", "The gap in r²SCAN+U+rVV10 may be too narrow, but a U on Mo or W can also open a gap in a crystal that is really a metal."]}, "run_times": {"this_property": ["HSE06 single point with band energies, 2 runs (22 atoms, 30 k-points, bands at 5 k-points, spin-polarised): 4.5 to 7.7 min each on 16 vCPUs.", "PBEsol+U single point, 2 runs (22 atoms, 12 k-points, spin-polarised): 6 to 12 s each on 4 vCPUs (AMD EPYC).", "PBEsol+U search for the lowest filling of the orbitals (22 atoms, 12 k-points, spin-polarised, light settings): 38 s on 4 vCPUs (AMD EPYC).", "Together these used 3.3 vCPU-hours."]}}